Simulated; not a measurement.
{"formula": "Sr3(BO3)2", "space_group": "C2/m", "property": "refractive index and optical absorption", "method": {"name": "r²SCAN by independent particles, moved to HSE06's gap, without excitons, local fields, phonons or spin–orbit coupling", "program": "dft", "known_error": "In our tests on 54 crystals with direct gaps over 1.2 eV, it missed the refractive index measured below the gap by 3% on average, while Abbe numbers were about a quarter too high, and absorption near the edge was often only half the measured."}, "notes": ["The remaining notes are on the crystal's structure and ground state.", "The gap in r²SCAN is typically 20 to 30% too narrow, by our tests."], "values": {"refractive_index_at_long_wavelengths": 1.71, "electronic_permittivity": 2.91, "refractive_index_at_589_nm": 1.72, "refractive_index_at_589_nm_by_polarisation": {"at 5° from c": 1.69, "along b": 1.73, "nearly perpendicular to the bc plane": 1.75}, "birefringence_at_long_wavelengths": 0.061, "birefringence_at_589_nm": 0.063, "abbe_number": 60, "onset_of_direct_absorption_at_1_per_μm_eV": 6.43, "onset_above_band_gap_eV": 1.29, "onset_of_direct_absorption_at_10_per_μm_eV": 7.21, "direct_absorption_at_589_nm_per_μm": 0, "efficiency_of_an_ideal_solar_cell_0.5_μm_thick_by_direct_absorption_percent": 0.0}, "structure": {"cell": {"a": 9.353, "b": 5.327, "c": 6.67, "beta": 118}, "sites": [["Sr", "2a", 0, 0, 0], ["Sr", "4i", 0.2002, 0, 0.6754], ["B", "4i", 0.4618, 0, 0.2626], ["O", "4i", 0.296, 0, 0.1441], ["O", "8j", 0.049, 0.277, 0.3173]], "relaxed_in": "r²SCAN", "starting_structure": "a calculated one from the Alexandria database"}, "ground_state": {"method": "r²SCAN", "program": "dft", "energy_above_hull_meV_per_atom": 49, "magnetic_order": "none"}, "notes_on_the_results": {"notes": ["Every transition is moved up by 1.10 eV, which makes the least direct gap 5.14 eV, as in HSE06. That is also its band gap.", "The transition across r²SCAN's least direct gap, at Γ, is weak: its Kane energy 2|p|²/m is 0.05 eV, as a mean over polarisations. The first transition at that point whose mean Kane energy is 1 eV or more lies 2.24 eV higher.", "Direct absorption that is under 1 per μm, but can still matter in a thick piece, begins at the least direct gap of 5.14 eV.", "Some polarisation reaches 1 per μm at 5.95 eV, and at 6.61 eV all of them do, a spread of 0.66 eV. The first polarisation lies along b and the last at 7° from c, 90° apart.", "Up to 12 eV, the mean ε₂, smoothed by 0.1 eV, has a peak of 4.2 at 9.8 eV.", "The onsets share the error of HSE06's gap. In our tests on crystals other than halides to which it gave 4 to 6 eV, HSE06 missed 14 measured band gaps by 0.4 eV on average, nearly always too narrow, and 28 edges of absorption by as much, either way.", "The remaining notes are on the crystal's structure and ground state.", "The crystal lies 49 meV per atom above another structure of this formula, a measured one (COD 1100067) in space group R-3c."]}, "run_times": {"this_property": ["HSE06 single point with band energies (11 atoms, 36 k-points, bands at 2 k-points): 8 s on 16 vCPUs (AMD EPYC).", "r²SCAN single point with independent-particle optics (11 atoms, 120 k-points, 60-point k-mesh for the optics, 84 bands, k·p interpolation between the k-points): 24 s on 4 vCPUs (AMD EPYC).", "r²SCAN single point with independent-particle optics (11 atoms, 120 k-points, 1 k-point for the optics, 35 empty bands): 9 s on 4 vCPUs (AMD EPYC).", "Together these used 4.3 vCPU-minutes."]}}